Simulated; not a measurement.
{"formula": "Sr4MgRe2O12", "space_group": "R-3m", "property": "orbital make-up of the electronic states", "method": {"name": "r²SCAN, with Löwdin's projections of the states", "program": "our DFT code", "known_error": "In our tests on 61 crystals, our DFT code and VASP agreed within 0.05 eV on a centre and 1 point on a share nine times in ten, but another choice of orbitals often changes a share by 10 to 60% of itself, and typically moves a centre by 0.1 eV, or by 0.3 for an early metal's d and 0.7 for a metal's p."}, "notes": ["Our DFT code projects the states on free atoms' orbitals, made orthogonal by Löwdin's method, and our own script averages over energy, so counts and shares are approximate.", "A shell's centre is the mean energy of the middle 80% of its filled states, over all its element's atoms, and its marks are the means around their 10% and 90% points. Its count includes its share of the bonds, so a formally empty shell has one too.", "What a shell has below the lowest energy that is counted, as in the 2s bands of N, O and F, is left out, so its count can be short.", "Energies are from the valence-band top, and states are counted down to −12 eV. A shell may have gaps between its marks, so its centre is a mean and needn't be a level. Weight in a distant band can pull a mark far out, and the centre too.", "The shares of the highest filled and the lowest empty state are means over any states that are degenerate with them. Those within 0.3 eV can differ, since a flatter band nearby can outweigh that state.", "The rest of the states lies in shells that aren't named, such as most elements' outer s, or in no orbital, as between the atoms. Most metals' empty p shells aren't projected on, so their neighbours' counts and shares take in part of that weight.", "The empty d shell of Sr is projected on for the shares, and not for the counts.", "The d shell of Sr is wide enough to take in part of the neighbours' states, so its weight in the filled states can be too high.", "These states are calculated without spin–orbit coupling, which would split Re 5d.", "The remaining notes are on the crystal's structure and ground state.", "The gap in r²SCAN is typically 20 to 30% too narrow, by our tests."], "values": {"filled_shells": {"Re 5d": {"electrons_per_atom": 3.8, "centre_eV": -5.14, "lower_mark_eV": -5.6, "upper_mark_eV": -4.2}, "O 2p": {"electrons_per_atom": 5.0, "centre_eV": -2.34, "lower_mark_eV": -5.3, "upper_mark_eV": -0.5}}, "shares_within_0.3_eV_of_the_valence_band_top_percent": {"O 2p": 97, "Sr 4d": 2, "the rest": 1}, "shares_within_0.3_eV_of_the_conduction_band_bottom_percent": {"Re 5d": 56, "O 2p": 33, "Sr 4d": 6, "the rest": 5}, "shares_of_the_highest_filled_state_percent": {"O 2p": 99, "the rest": 1}, "shares_of_the_lowest_empty_state_percent": {"Re 5d": 58, "O 2p": 28, "Sr 4d": 8, "the rest": 6}}, "structure": {"cell": {"a": 5.534, "c": 26.797}, "sites": [["Sr", "6c", 0, 0, 0.1324], ["Sr", "6c", 0, 0, 0.2915], ["Mg", "3a", 0, 0, 0], ["Re", "6c", 0, 0, 0.4206], ["O", "18h", 0.1591, 0.8409, 0.623], ["O", "18h", 0.1622, 0.8378, 0.4563]], "relaxed_in": "r²SCAN", "starting_structure": "a calculated one from the Materials Cloud three-dimensional crystals database, as copied in the data set Massive Atomic Diversity"}, "ground_state": {"method": "r²SCAN", "program": "our DFT code", "energy_above_hull_meV_per_atom": 0, "magnetic_order": "none"}, "run_times": {"this_property": ["Our DFT code, r²SCAN single point with density of states, 2 runs (19 atoms, 6×6×6 k-mesh, 12×12×12 k-mesh for the density of states): 38 to 39 s each on 16 vCPUs (AMD EPYC).", "Of these, the runs added for the analysis of the shells (methods run: r²SCAN) used 10 vCPU-minutes.", "Of these, the runs added for the analysis of the band edges (methods run: r²SCAN) used 10 vCPU-minutes.", "A calculation may also rest on runs that weren't added for it."]}}